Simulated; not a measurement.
{"formula": "Sc3MgPd4", "space_group": "I4/mmm", "property": "orbital make-up of the electronic states", "method": {"name": "r²SCAN, with Löwdin's projections of the states", "program": "our DFT code", "known_error": "In our tests on 61 crystals, our DFT code and VASP agreed within 0.05 eV on a centre and 1 point on a share nine times in ten, but another choice of orbitals often changes a share by 10 to 60% of itself, and typically moves a centre by 0.1 eV, or by 0.3 for an early metal's d and 0.7 for a metal's p."}, "notes": ["Our DFT code projects the states on free atoms' orbitals, made orthogonal by Löwdin's method, and our own script averages over energy, so counts and shares are approximate.", "A shell's centre is the mean energy of the middle 80% of its filled states, over all its element's atoms, and its marks are the means around their 10% and 90% points. Its count includes its share of the bonds, so a formally empty shell has one too.", "Energies are from the Fermi level, and states are counted down to −12 eV, or −17 for Sc 3d. A shell may have gaps between its marks, so its centre is a mean and needn't be a level. Weight in a distant band can pull a mark far out, and the centre too.", "Densities of states are of both spins, and are converged to about 5%, except beside narrow peaks and in dips. Those at the Fermi level are averaged over about 0.1 eV, so beside a steep edge they take in its tail.", "The rest of the states lies in shells that aren't named, such as most elements' outer s, or in no orbital, as between the atoms. Most metals' empty p shells aren't projected on, so their neighbours' counts and shares take in part of that weight.", "The d shell of Sc is wide enough to take in part of the neighbours' states, so its weight in the filled states and at the Fermi level can be too high."], "values": {"filled_shells": {"Sc 3d": {"electrons_per_atom": 1.8, "centre_eV": -2.51, "lower_mark_eV": -4.6, "upper_mark_eV": -0.3}, "Pd 4d": {"electrons_per_atom": 9.4, "centre_eV": -3.62, "lower_mark_eV": -4.6, "upper_mark_eV": -2.5}}, "states_at_the_fermi_level_per_eV_per_atom": 0.55, "mean_states_per_eV_per_atom_in_ranges_from_the_fermi_level": {"−1.5 to 0 eV": 0.43, "−0.3 to 0 eV": 0.52, "0 to 0.3 eV": 0.58, "0 to 1.5 eV": 0.86}, "shares_at_the_fermi_level_percent": {"Sc 3d": 48, "Pd 4d": 16, "the rest": 36}, "states_at_the_fermi_level_per_eV_per_atom_of_its_element": {"Sc 3d": 0.7, "Pd 4d": 0.18}}, "structure": {"cell": {"a": 4.61, "c": 13.086}, "sites": [["Sc", "2a", 0, 0, 0], ["Sc", "4e", 0, 0, 0.2536], ["Mg", "2b", 0, 0, 0.5], ["Pd", "8g", 0, 0.5, 0.1258]], "relaxed_in": "r²SCAN", "starting_structure": "a calculated one from the Alexandria database"}, "ground_state": {"method": "r²SCAN", "program": "our DFT code", "energy_above_hull_meV_per_atom": 1, "magnetic_order": "none"}, "notes_on_the_results": {"notes": ["Within 1.5 eV of the Fermi level the density of states, per eV and atom and averaged over about 0.1 eV, is highest (1.34) at +1.10 eV. Within 1.5 eV of the Fermi level it is lowest (0.28) at the lower end of that range."]}, "run_times": {"this_property": ["Our DFT code, r²SCAN single point with density of states (8 atoms, 8×8×8 k-mesh, 15×15×15 k-mesh for the density of states): 16 s on 16 vCPUs (AMD EPYC)."]}}